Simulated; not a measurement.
{"material": "amorphous Ti₆₂Bi₁₇Te₂₁ oxide", "nominal_atomic_percent": {"Bi": 5.83, "O": 65.69, "Te": 7.2, "Ti": 21.27}, "how_its_cells_were_made": "The learned potential PET-MAD-S 1.6 cooled 6 melts of about 99 atoms (starting temperature 3000 to 3300 K) at 65 to 73 K/ps, with its pressure corrected to DFT's, to 45% of their starting temperature, and then to 300 K in a few ps. VASP, in r²SCAN+rVV10 without spin, then relaxed each glass's atoms and volume at 0 K. Springs kept the hot anions from pairing. So fast a quench leaves more disorder than a real glass has, and the composition may really crystallise or unmix.", "cell": "Number 5 of 6. One cell's values scatter about the glass's.", "atoms_in_the_cell": {"Bi": 6, "O": 65, "Te": 7, "Ti": 21}, "structure": {"method": "A learned potential's quench, last relaxed in r²SCAN+rVV10 by our DFT code.", "cubic_cell_side_angstrom": 10.955, "positions_angstrom": {"Bi": [[9.24, 0.16, 0.05], [2.63, 10.47, 4.79], [10.9, 6.66, 10.43], [3.4, 6.81, 4.84], [7.29, 9.0, 5.99], [9.02, 1.5, 3.58]], "O": [[3.01, 2.61, 5.64], [4.63, 3.7, 7.83], [10.38, 0.75, 8.49], [8.67, 2.19, 5.95], [6.26, 1.75, 7.77], [4.34, 2.03, 3.16], [6.43, 6.22, 8.32], [5.16, 10.67, 2.29], [0.61, 8.38, 0.78], [2.25, 9.83, 2.58], [3.2, 8.94, 6.64], [10.68, 1.75, 1.71], [8.21, 10.55, 7.24], [8.37, 7.87, 1.02], [0.82, 7.13, 6.87], [5.21, 5.98, 5.99], [9.46, 3.69, 3.1], [1.31, 5.49, 8.89], [7.73, 9.94, 10.04], [10.32, 7.55, 3.22], [3.98, 7.44, 8.9], [7.74, 4.83, 6.13], [4.27, 8.96, 4.24], [5.98, 3.26, 10.57], [10.85, 5.47, 1.88], [3.36, 8.6, 0.34], [5.22, 6.65, 0.7], [1.32, 0.66, 6.78], [2.77, 9.84, 8.92], [1.53, 3.99, 3.2], [9.43, 3.7, 0.08], [2.07, 6.11, 0.14], [7.28, 5.39, 10.9], [6.91, 8.92, 3.35], [7.89, 3.92, 8.45], [1.76, 1.33, 3.52], [4.53, 0.28, 6.01], [1.09, 8.15, 9.31], [10.7, 10.18, 2.54], [3.02, 6.12, 7.14], [3.67, 4.57, 1.4], [2.16, 6.9, 2.74], [4.04, 5.12, 9.79], [6.17, 4.13, 2.25], [8.16, 6.36, 3.36], [1.23, 3.8, 0.48], [9.97, 5.23, 7.79], [8.07, 0.73, 1.71], [1.42, 3.12, 8.49], [8.57, 7.4, 6.57], [5.85, 3.11, 5.57], [5.79, 9.77, 8.01], [3.96, 4.62, 4.14], [10.55, 5.96, 5.09], [9.03, 9.07, 4.67], [3.31, 2.61, 10.24], [6.9, 1.54, 3.78], [10.63, 9.3, 6.85], [8.04, 1.59, 9.88], [5.21, 6.73, 3.52], [5.43, 0.65, 9.92], [1.42, 0.06, 0.27], [3.62, 1.26, 8.06], [1.08, 8.68, 4.64], [8.8, 7.02, 9.31]], "Te": [[5.86, 5.0, 4.33], [10.06, 0.14, 6.71], [1.55, 1.23, 8.59], [0.73, 5.19, 7.06], [5.18, 8.73, 2.6], [7.3, 7.27, 10.4], [5.92, 1.45, 2.18]], "Ti": [[2.06, 5.22, 1.92], [3.73, 6.9, 10.66], [2.38, 7.86, 7.92], [2.9, 2.88, 3.84], [2.32, 4.18, 10.0], [4.7, 5.59, 7.9], [4.56, 2.15, 6.45], [10.52, 8.0, 5.44], [1.0, 8.47, 2.62], [8.2, 5.89, 7.54], [9.83, 5.54, 3.48], [1.03, 0.37, 2.07], [5.47, 4.74, 0.78], [7.4, 3.06, 6.73], [8.54, 8.05, 2.87], [4.84, 2.29, 9.35], [6.89, 0.14, 8.92], [1.92, 9.38, 10.59], [7.84, 3.45, 10.13], [4.13, 10.31, 7.65], [10.57, 3.57, 1.43]]}}, "density": {"method": "The volume that VASP's r²SCAN+rVV10 gave after the learned potential's quench.", "known_error": "It was 4% from the measured density (root mean square) in 45 oxide glasses and dense films.", "g_per_cm3": 5.29}, "thermal_conductivity": {"method": "Calculated by the harmonic theory of Allen and Feldman, in r²SCAN+rVV10 without spin, by our plane-wave PAW DFT code. That relaxed the cell's atoms again at its volume, to 0.003 eV/Å, and found its force constants by perturbation theory, at 500 eV and Γ. They were interpolated to 4×4×4 wavevectors, with the long-ranged forces of the Born charges. A mode's diffusivity sums its couplings to the others by the heat flux, and we gave that sum's delta function a Gaussian's standard deviation of 1.1 meV, which is four spacings of the lower half of the modes. The modes have Bose–Einstein statistics, and the structure is frozen at every temperature. Anharmonicity, the long free paths of sound waves, any electrons' heat and a film's interfaces are left out.", "known_error": "It usually reads low, and it failed its check on films. For about 55 bulk oxide glasses at room temperature, it gave a median 0.8 of the measured value, and 0.65 to 1.1 for eight in ten. About a quarter of those were measured as diffusivities, which we multiplied by our own heat capacities. For 19 oxide and nitride films the median was 0.8 too, but that range was 0.5 to 1.6, and it predicted the changes between one laboratory's films no better than assuming none. In–Zn and In–Ga–Zn oxides read 0.45 to 0.75, and no oxide of Hf or Zr could be checked. Other temperatures are nearly unchecked, and the cold values can be much lower still, as Si₃N₄'s was at 100 K.", "at_300_k_w_per_m_k": 0.811, "along_x_y_and_z_at_300_k_w_per_m_k": [0.799, 0.817, 0.815], "by_temperature_w_per_m_k": {"100 K": 0.38, "150 K": 0.544, "200 K": 0.663, "250 K": 0.749, "300 K": 0.811, "400 K": 0.889, "500 K": 0.934, "600 K": 0.961}}, "dielectric_response": {"method": "Perturbation theory in r²SCAN+rVV10 by our DFT code, on a shifted 2×2×2 mesh, with the ions' part from the harmonic modes at Γ. One soft mode can dominate that part in a cell.", "known_error": "These weren't themselves checked against measurements. In 356 oxide cells both constants were a median 2% above those of a method in VASP, whose static constant erred by about 25% against measured oxides. That one was 1.6 to 1.8 times too high for five of nine films with much La or Zr, and only 0.4 to 0.6 of the four highest measured constants, those of Nb₂O₅, SrTa₂O₆, LaLuO₃ and a bismuth borate.", "electronic_dielectric_constant": 5.33, "static_dielectric_constant": 33.5, "mean_born_charges_e": {"Bi": 4.44, "O": -2.61, "Te": 4.95, "Ti": 5.16}}, "run_times": ["r²SCAN+rVV10 relaxation, perturbation theory with a field and Allen–Feldman sums in our DFT code (99 atoms): 621 s on 16 vCPUs (AMD EPYC)."]}